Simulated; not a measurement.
{"formula": "Ba2UAs3", "space_group": "C2/m", "property": "orbital make-up of the electronic states", "method": {"name": "r²SCAN+rVV10, with Löwdin's projections of the states", "program": "our DFT code", "known_error": "In our tests on 61 crystals, our DFT code and VASP agreed within 0.05 eV on a centre and 1 point on a share nine times in ten, but another choice of orbitals often changes a share by 10 to 60% of itself, and typically moves a centre by 0.1 eV, or by 0.3 for an early metal's d and 0.7 for a metal's p."}, "notes": ["Our DFT code projects the states on free atoms' orbitals, made orthogonal by Löwdin's method, and our own script averages over energy, so counts and shares are approximate.", "A shell's centre is the mean energy of the middle 80% of its filled states, over all its element's atoms, and its marks are the means around their 10% and 90% points. Its count includes its share of the bonds, so a formally empty shell has one too.", "Energies are from the valence-band top, and states are counted down to −12 eV, or −17 for Ba 5p, U 6d, As 4s and As 4p. A shell may have gaps between its marks, so its centre is a mean and needn't be a level. Weight in a distant band can pull a mark far out, and the centre too.", "In reality the 5f states of U are much changed by spin–orbit coupling and by correlation, which are left out, so their figures are only a rough guide.", "The shares of the highest filled and the lowest empty state are means over any states that are degenerate with them. Those within 0.3 eV can differ, since a flatter band nearby can outweigh that state.", "The rest of the states lies in shells that aren't named, such as most elements' outer s, or in no orbital, as between the atoms. Most metals' empty p shells aren't projected on, so their neighbours' counts and shares take in part of that weight.", "The empty d shell of Ba is projected on for the shares, and not for the counts.", "The d shells of Ba and U are wide enough to take in part of the neighbours' states, so their weight in the filled states can be too high.", "These states are calculated without spin–orbit coupling, which would split Ba 5p.", "The remaining notes are on the crystal's structure and ground state.", "A partly filled 5f shell has several states in r²SCAN, and a calculation can end in one that is up to 0.1 eV per atom above the lowest, with another gap and another ranking of the magnetic orders.", "The ground state's moments on uranium are the spins alone, without the orbital moments that spin–orbit coupling brings. The real moments on uranium, and their order, may be quite different, or they may vanish.", "r²SCAN+rVV10 can choose the wrong magnetic order, or give one to a crystal that really has none."], "caution": "The crystal's structure or ground state is in some doubt; see the notes after the results.", "structure": {"cell": {"a": 7.684, "b": 13.292, "c": 7.867, "beta": 109.12}, "sites": [["Ba", "2a", 0, 0, 0], ["Ba", "2d", 0, 0.5, 0.5], ["Ba", "4g", 0, 0.3409, 0], ["U", "4h", 0, 0.1677, 0.5], ["As", "4i", 0.1991, 0, 0.7055], ["As", "8j", 0.2441, 0.185, 0.2905]], "relaxed_in": "r²SCAN+rVV10", "starting_structure": "a calculated one from the Alexandria database"}, "values": {"filled_shells": {"Ba 5p": {"electrons_per_atom": 6.0, "centre_eV": -12.73, "lower_mark_eV": -13.1, "upper_mark_eV": -11.7}, "U 6d": {"electrons_per_atom": 2.7, "centre_eV": null, "lower_mark_eV": null, "upper_mark_eV": -0.8}, "U 5f": {"electrons_per_atom": 2.8, "centre_eV": -0.47, "lower_mark_eV": -1.1, "upper_mark_eV": -0.2}, "As 4s": {"electrons_per_atom": 1.6, "centre_eV": -9.11, "lower_mark_eV": -10.2, "upper_mark_eV": -8.6}, "As 4p": {"electrons_per_atom": 4.2, "centre_eV": -1.15, "lower_mark_eV": -2.3, "upper_mark_eV": -0.3}}, "shares_within_0.3_eV_of_the_valence_band_top_percent": {"As 4p": 52, "U 5f": 33, "Ba 5d": 10, "U 6d": 2, "the rest": 4}, "shares_within_0.3_eV_of_the_conduction_band_bottom_percent": {"U 5f": 66, "As 4p": 14, "Ba 5d": 13, "U 6d": 4, "As 4s": 1, "the rest": 2}, "shares_of_the_highest_filled_state_percent": {"As 4p": 65, "U 5f": 19, "Ba 5d": 10, "U 6d": 2, "the rest": 4}, "shares_of_the_lowest_empty_state_percent": {"U 5f": 76, "Ba 5d": 13, "As 4p": 6, "As 4s": 2, "the rest": 3}}, "ground_state": {"method": "r²SCAN+rVV10", "program": "our DFT code", "energy_above_hull_meV_per_atom": 11, "magnetic_order": "antiferromagnetic"}, "notes_on_the_results": {"notes": ["Part of U 6d lies far down, among the s bands, which pull its lower mark down to −9.2 eV, and can pull its centre too, which comes out at −2.61 eV, so neither is given as a value.", "The highest energy at which Ba 5p holds most of the states is −12.30 eV, and the next band begins 2.15 eV above that.", "The remaining notes are on the crystal's structure and ground state.", "At its size, the gap in r²SCAN+rVV10 is typically 20 to 40% too narrow, by our tests, and can be under half the real one."]}, "run_times": {"this_property": ["Our DFT code, r²SCAN+rVV10 single point with density of states, 2 runs (24 atoms, 75 k-points, 324-point k-mesh for the density of states, spin-polarised): 5.3 to 7.1 min each on 16 vCPUs (AMD EPYC).", "Of these, the runs added for the analysis of the shells (methods run: r²SCAN+rVV10) used 85 vCPU-minutes.", "Of these, the runs added for the analysis of the band edges (methods run: r²SCAN+rVV10) used 1.9 vCPU-hours.", "A calculation may also rest on runs that weren't added for it."]}}